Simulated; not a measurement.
{"formula": "Zn2In2Ga", "space_group": "P4/mbm", "property": "optical response and colour of a metal", "method": {"name": "r²SCAN", "program": "dft", "known_error": "In our tests on 21 metals, its reflectance near 633 nm missed the measured one by 4 percentage points in the median, but by 19 to 28 in copper, TiN and AuAl₂, and in an earlier test by 38 in VN."}, "notes": ["The spectrum is that of independent particles, without local fields or spin–orbit coupling. The free electrons' damping isn't calculated, but taken as 0.1 eV. The transitions between bands are smeared by 0.1 eV, and their lifetimes, which would smooth peaks and dips, are left out.", "A reflectance is a flat surface's at normal incidence, and the colour is that of its mirror reflection in daylight. They and ε are means over polarisations. The film is free-standing and has that mean ε, and the sunlight is AM1.5G. The sphere is far smaller than the wavelength, and a value for a range is a mean over photon energy.", "The lowest plasmon is taken as the first energy at which ε₁ rises through zero with an ε₂ under 2, or under 5 if that zero is sharp. The strongest peak of energy loss can lie far higher. Over 8 eV ε₁ often grazes zero, so the plasmon can be many eV wide, and another zero could have counted. Its energy hasn't been tested against measurement."], "values": {"unscreened_plasma_energy_of_free_electrons_eV": 8.92, "least_unscreened_plasma_energy_over_polarisations_eV": 8.55, "polarisation_of_plasmon_and_onset": "none, as they are those of the mean ε", "lowest_plasmon_eV": 11.83, "interband_onset_eV": null, "reflectance_percent": {"450 nm": 90, "550 nm": 90, "633 nm": 91, "650 nm": 91}, "permittivity_at_633_nm": {"ε1": -45, "ε2": 17}, "interband_ε2": {"0.5 eV": 194, "0.75 eV": 125, "1 eV": 85, "1.25 eV": 55, "1.5 eV": 33, "2 eV": 15, "3 eV": 4.7, "5 eV": 1.1}, "plasmonic_quality_−ε1/ε2_at_633_nm": 2.7, "colour_CIELAB": {"L*": 96, "a*": 0, "b*": 0, "C*": 0}, "sunlight_absorbed_by_an_opaque_piece_percent": 10, "daylight_through_a_10_nm_film_percent": 13, "width_of_hyperbolic_range_eV": 0.0, "absorption_of_a_small_sphere_in_water_um2_per_um3": {"400 to 700 nm": 3.2, "700 to 1350 nm": 0.82}, "mean_interband_ε2_from_800_to_2500_nm": 90}, "structure": {"cell": {"a": 6.883, "c": 4.273}, "sites": [["Zn", "4g", 0.131, 0.631, 0], ["In", "4h", 0.3259, 0.8259, 0.5], ["Ga", "2a", 0, 0, 0]], "relaxed_in": "r²SCAN", "starting_structure": "a calculated one from the Alexandria database"}, "ground_state": {"method": "r²SCAN", "program": "dft", "energy_above_hull_meV_per_atom": 113, "magnetic_order": "none"}, "notes_on_the_results": {"notes": ["The free electrons' plasma energy is 8.92 eV (9.1 across c and 8.6 along c). With the transitions between bands, the lowest plasmon lies at 11.83 eV, where the mean ε₁ rises through zero and ε₂, with the free electrons' part, is 0.30.", "The mean ε₂ of the transitions between bands is already over 1 at 0.3 eV, the lowest energy that is looked at, so no onset is given. A clear window, in which it stays under 1 just above the plasmon, is looked for only where the plasmon lies under 5 eV.", "At 633 nm, depending on the polarisation, it reflects 92% across c and 87% along c, a contrast of 5 points.", "The absorption of a small sphere of it in water has no strong, clear peak between 0.5 and 5 eV, but rises to 59 μm² per μm³ by 5 eV. The sphere's plasmon needs ε₁ near −3.5 and a small ε₂."]}, "run_times": {"this_property": ["r²SCAN single point with independent-particle optics (10 atoms, 300 k-points, 150-point k-mesh for the optics, 126 bands, k·p interpolation between the k-points): 2.8 min on 4 vCPUs (Intel Xeon)."]}}